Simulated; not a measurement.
{"formula": "Ba3W2O9", "space_group": "R-3c", "property": "point defect", "of": {"defect": "N on O's site", "site": ["O", "36f", -0.0014, 0.1604, 0.0897]}, "method": {"name": "r²SCAN supercell at one k-point, searched from several starting structures in PBEsol, relaxed in VASP, given its energies by single points in our DFT code, corrected for its size, and set against HSE06's band edges", "program": "VASP 6.6.1 for the supercells' structures, with our DFT code for their energies, our DFT code for the band edges and the permittivity, and pydefect 0.10.1 for the correction", "known_error": "Twenty-four acceptors' levels were 0.26 eV from measured ones on average, and mostly too deep; formation energies were 0.5 eV off for Schottky and Frenkel pairs, nearly all in halides, and a like calculation of neutral oxygen vacancies was 0.8 eV off. All those tests but the oxygen vacancies' had VASP's energies for the supercells, and not our DFT code's. The cells weren't relaxed again in our DFT code, which would usually change the energies only slightly. A capture's relaxation and emission peak are more sensitive to that."}, "notes": ["The remaining notes are on the crystal's structure and ground state.", "In a wide-gap oxide of Ti, V, Nb, Ta, Mo or W, the gap in r²SCAN is typically 0 to 15% below the measured edge of absorption, by our tests."], "structure": {"cell": {"a": 10.158, "c": 13.996}, "sites": [["Ba", "18e", 0.3291, 0, 0.25], ["W", "12c", 0, 0, 0.145], ["O", "18e", 0.8549, 0, 0.25], ["O", "36f", -0.0014, 0.1604, 0.0897]], "relaxed_in": "r²SCAN", "starting_structure": "a measured one from the Crystallography Open Database"}, "values": {"host_band_gap_eV": 5.01, "stable_charges": [3, 1, -1], "further_charges_may_be_stable": true, "transition_levels": [{"charges": "+3/+1", "above_valence_band_eV": 1.66, "below_conduction_band_eV": 3.35}, {"charges": "+1/-1", "above_valence_band_eV": 1.89, "below_conduction_band_eV": 3.12}], "formation_energy_with_fermi_level_at_valence_band_top_eV": {"+3": null, "+2": null, "+1": null, "0": 2.66, "-1": 4.28}, "formation_energy_with_fermi_level_in_mid_gap_eV": 1.77, "growth_for_these_energies": {"favours_the_defect": "most", "chemical_potentials_from_elements_at_0_K_eV": {"N": -1.03, "O": -3.63}, "in_equilibrium_with": ["N₂ gas at 1000 K and 1 bar", "elemental W", "solid Ba₂WO₅ from the Materials Project"]}, "unpaired_electrons": {"+3": null, "+1": null, "-1": 0}, "capture_of_a_carrier": {"charge_before": 0, "captures": "electron", "zero_phonon_line_eV": 3.4, "relaxation_energy_eV": 1.17, "mean_phonon_energy_meV": 60, "huang_rhys_factor": 19.4, "classical_barrier_to_nonradiative_capture_eV": 1.05, "emission_peak_if_radiative_eV": 2.22, "emission_width_at_300_K_eV": 0.69}}, "ground_state": {"method": "r²SCAN", "program": "our DFT code", "energy_above_hull_meV_per_atom": 0, "magnetic_order": "none"}, "notes_on_the_results": {"notes": ["Charges from +3 to −1 were calculated, in a supercell of 56 atoms whose images lie 10.2 Å apart. There, at one mean-value k-point, away from Γ, VASP relaxed 15 defect structures with PBEsol, and then, with r²SCAN, the best at each charge that the defect held. A relaxation stops, often at its first step in the second functional, once it is predicted to gain under 4 meV more in the first or 8 meV in the second, and that gain is counted. One that runs out of steps may have up to 50 meV left. The size correction (after Kumagai and Oba) uses a static permittivity of 17.2 to 18.2 by axis. Of two sites it is on the one that is lowest at a charge of −1, by 0.25 eV in PBEsol. Its other charges were started only there, and on another site its levels may differ.", "Aligned by the mean electrostatic potential, HSE06's valence-band top lies 0.76 eV below r²SCAN's, and its conduction-band bottom 0.43 eV above r²SCAN's, whose gap is 3.82 eV with the supercell's settings. These values leave out spin–orbit coupling, which narrows the ground state's gap by 0.05 eV. Unless it is said below, a deep level stays put while those edges move, so its depth changes by that edge's shift.", "The formation energies and levels are from single points in our DFT code with r²SCAN, at the same k-point, on the structures that VASP relaxed: the perfect cell's and the defect's at charges of +3, +2, +1, 0 and −1. The elements' energies are our DFT code's too, as the chemical potentials are. The structures, the spins, the orbitals that decide which states count and the relaxation that follows a capture are VASP's. So are r²SCAN's own gap and band edges above, and the energy by which the perfect crystal traps a carrier, which therefore compares only roughly with the energies here.", "The level (+3/+1) takes more than one electron at once, but a charge between may be stable, so a negative U isn't shown. The level (+1/−1) takes more than one electron at once (negative U), and there the charge 0 lies 0.28 eV higher.", "At a charge of −1, it has 1 W at 1.77 Å, where O had 1 W at 1.81 Å. At a charge of +1, it has 1 O at 1.52 Å and 1 W at 1.89 Å, where O had 1 W at 1.81 Å, and lies 0.8 Å off the site. At a charge of +3, with two unpaired electrons and 86% of the atoms' spin on one N and one O, it has 1 O at 1.26 Å, where O had 1 W at 1.81 Å (of which 1 W is now 2.28 Å away), and lies 0.9 Å off the site, and one O atom has moved 0.8 Å towards the defect's site.", "At a charge of 0 the defect can capture an electron from the conduction-band bottom, which frees 3.40 eV. The atoms then move, by 4.2 amu^½ Å in mass-weighted distance, and give 1.17 eV to phonons, so the emission peaks at 2.22 eV. Of that relaxation, 0.39 eV is the correction for the cell's size, mostly for the ions' polarisation beyond it. The motion and its forces are only those within the cell. By the forces that set off that motion, the phonons' mean energy is 60 meV, and so the Huang–Rhys factor is 19. That makes the band 0.63 eV wide at half its height in the cold, and 0.69 eV at 300 K. The two states' parabolas cross 1.1 eV up, which is the classical barrier to capture without light. Any error in HSE06's gap passes into these energies. This capture is at the level (0/−1), 1.61 eV above the valence-band top and 3.40 eV below the conduction-band bottom. That isn't among the levels above, since the state at a charge of 0 misses being stable by 0.28 eV where it comes nearest. In that state, with one unpaired electron and 64% of the atoms' spin on one N, it has 1 W at 1.88 Å, where O had 1 W at 1.81 Å. Stiff modes rule the phonons' mean energy, so the Huang–Rhys factor is a lower bound. The electron is taken from its band's edge, though by this method it first traps itself in this crystal, by 0.74 eV, which would lower the zero-phonon line by as much. In our tests in GaN, this method's emission peaks were 0.15 to 0.9 eV too low.", "N₂ and O₂ are taken as no richer than at 1000 K and 1 bar, and all else is at 0 K. With the Fermi level near enough to the valence-band top, or less than 0.73 eV below the conduction-band bottom, its energy may be below zero, and if so it would form until it had pushed the Fermi level back.", "No charge more positive than +3 was calculated, though it may reach one, so a level may be missing, and the formation energy too high. Each charge's spin was chosen in PBEsol, at a k-point that splits degenerate levels, so a higher one may be the true one. Only the nearest neighbours are listed, so longer bonds may be left out. In such a compound of W, HSE06's gap may be too wide as well as too narrow, and the levels' depths err with it. The edges' error also passes into the formation energies of charged states, and of those with a shallow or localised carrier.", "At one or more charges, the potentials at the distant atoms, on which the correction for the supercell's size is aligned, disagree among themselves. So that correction is unusually uncertain there, and the values that it's likeliest to spoil aren't given.", "With two or more holes, this defect may have a lower structure than the search found, since the atoms around it can then bond or move in more ways than were tried. So the values that this is likeliest to change aren't given, and the others are for the structures that were found."]}, "run_times": {"this_property": ["Our DFT code, HSE06 single point with band energies (28 atoms, 3×3×3 k-mesh, bands at 2 k-points): 1.7 min on 16 vCPUs (AMD EPYC).", "Our DFT code, r²SCAN single point with band energies (28 atoms, 54 k-points, bands at 4 k-points): 16 s on 4 vCPUs (AMD EPYC).", "Our DFT code, r²SCAN DFPT Γ-point phonons, permittivity and Born charges with their ground state (28 atoms, 3×3×3 k-mesh, further k-points of its own for the field's response): 56 s on 16 vCPUs (AMD EPYC).", "pydefect, finite-size charge corrections, 18 runs: 2 to 3 s each on 4 vCPUs, summing to 38 s.", "Our DFT code, r²SCAN single point, 6 runs (56 atoms, 1 k-point): from 27 s (charged cell) to 52 s (spin-polarised, charged cell) on 4 vCPUs (Intel Xeon), summing to 3.9 min.", "Its runs, timed or not, include those on the perfect crystal, and any on an element, but not those behind its hull of competing phases."]}}